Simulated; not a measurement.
{"material": "amorphous SiO₂/largely crystalline HfO₂ with an oxide layer of 75% Ge and 25% Ta", "family": "dipole layers between amorphous silica and largely crystalline hafnia", "design": {"dopant": "Ta", "codopant": "Ge", "share": 75}, "added_cations_1e14_per_cm2": {"Ge": 5.44, "Ta": 1.81}, "method": "Learned potentials made this structure. NEP89 quenched the two films, and PET-MAD relaxed them, and then, with every mass set to 25 u, melted the middle of the stack at 5000 K, held it at 3200 K for 4.5 ps, cooled it to 1400 K in 9 ps and then to 100 K, and relaxed it. r²SCAN at 500 eV (PAW, Γ point, dipole correction) then relaxed it for up to 12 steps, towards 0.12 eV/Å. Atoms tagged 0 stayed where the potentials put them, and those tagged 2 moved as one body. The undoped stacks' and crystalline oxides' values were calculated beforehand in the DFT code, with the same PAW files. A threshold shift is the vacuum step of a blank, which is the same stack with a layer of HfO₂, less this stack's.", "check_against_measurements": "This method missed its check: for six elements, differences between mean shifts were 0.32 V off, where 0.25 was allowed and predicting no change gives 0.44. That supports a large change's direction, and not its size. The other quantities are unchecked. No measured shift was compared for Ge.", "limits": "There is no silicon channel, gate metal or fixed charge, and the layer was put at the interface by hand. The potentials have no explicit long-range electrostatics. PET-MAD's energies favour large dipoles more than r²SCAN's do, so it probably exaggerates differences between layers. The slab's free faces can set its gap. The melt's height is fixed by an assumed volume for each oxide, which the added thickness mostly repeats.", "note": "This is one small glass. Its step scatters from glass to glass by 0.6 to 1.2 V, depending on the layer, so only the mean of many is a prediction. A state's shares are as the DFT code divides it among the atoms, and another division would give other shares.", "zero_of_the_shifts": "The blank only adds HfO₂ to HfO₂, which should shift nothing, yet its vacuum step lies 0.26 ± 0.05 V from that of the stack with no layer, for an unknown cause. So the zero of these shifts is unsure by about that much, and those from the blank were mostly more negative than the measured ones. This layer's mean shift is negative from the blank and positive from the stack with no layer, so the calculation doesn't show which way it moves a threshold.", "threshold_shift_of_all_cells_V": {"mean": -0.209, "standard_error": 0.072, "cells": 126, "mean_from_the_stack_with_no_layer": 0.06}, "r2SCAN": {"vacuum_step_hafnia_less_silica_eV": -1.16, "slab_gap_eV": 3.98, "highest_filled_state_shares": {"O": 0.95, "Si": 0.0, "Hf": 0.05, "Ge": 0.0, "Ta": 0.0}, "lowest_empty_state_shares": {"O": 0.43, "Si": 0.01, "Hf": 0.26, "Ge": 0.03, "Ta": 0.27}, "threshold_shift_V": -0.302, "largest_force_left_eV_per_angstrom": 0.09, "dopants": {"Ge": {"effective_coordination_number": 3.98, "oxygen_bond_angstrom": 1.746, "share_of_its_oxygens_on_Si": 0.41, "share_of_its_oxygens_on_Hf": 0.5}, "Ta": {"effective_coordination_number": 4.37, "oxygen_bond_angstrom": 1.895, "share_of_its_oxygens_on_Si": 0.44, "share_of_its_oxygens_on_Hf": 0.56}}, "Si_O_Si_bridges": 41, "oxygens_on_one_Si": 14, "O_O_bonds": 0}, "structure_from_the_learned_potentials": {"cell_angstrom": [10.5, 10.5, 29.0], "elements": "O Si O O O O O O O O O O O Si Si Si O O Si Si O O O O Si Si O Si Si O Si O Si O O O O Si O Si Si O O O Si O O O O O Si O O O O O O O Si O Si O Si O O Si Si Si Si O O O Hf O O Hf Hf O O O O O O O O O O O O Hf O O O Hf O Hf O O O O O O Hf O Hf O O Hf Hf Hf O O Hf O O O Hf Hf O O O O Hf O Hf Hf O Hf O Hf O Hf O O Hf Hf O O O Hf O O O Hf O Ge O O O O Ge O Ge Ge O O Ta O O Ge O O O O Ge O Ta O O", "tags": "0110011100010000110011011111000110010011100000101001011000011110001100111112112222211121222111121121222111221121222211221121212211222112221112121111111111111111111111111", "positions_angstrom": [[9.02, 7.674, 5.976], [8.922, 8.051, 12.059], [4.53, 5.413, 12.731], [6.569, 7.898, 8.586], [5.704, 0.952, 7.628], [2.694, 8.893, 12.32], [5.304, 7.807, 12.422], [2.699, 1.88, 9.425], [7.184, 9.766, 6.038], [5.627, 4.313, 5.41], [6.888, 3.154, 7.295], [3.447, 3.449, 11.644], [9.786, 10.264, 5.936], [10.114, 6.482, 6.314], [3.222, 9.884, 6.256], [6.782, 3.162, 5.667], [8.123, 6.715, 12.522], [1.995, 5.578, 12.746], [4.653, 4.762, 6.676], [9.652, 3.538, 5.951], [5.789, 6.102, 10.364], [0.87, 6.072, 10.404], [3.261, 10.345, 7.808], [0.05, 9.752, 15.358], [6.508, 3.418, 14.412], [2.311, 6.127, 9.64], [1.949, 10.128, 10.274], [8.427, 5.343, 13.308], [9.175, 4.836, 8.573], [6.327, 1.685, 5.176], [5.993, 0.391, 6.104], [7.008, 10.313, 9.719], [3.166, 10.133, 11.386], [0.166, 2.249, 5.809], [3.303, 5.57, 6.251], [9.822, 4.74, 12.717], [5.41, 5.811, 7.642], [2.508, 6.942, 6.668], [4.485, 10.176, 10.399], [5.063, 0.889, 13.158], [7.682, 8.928, 9.255], [2.224, 7.022, 8.261], [3.272, 8.268, 6.176], [9.987, 6.098, 7.906], [8.67, 9.215, 6.467], [1.891, 0.118, 5.635], [8.469, 8.309, 10.533], [4.352, 3.371, 7.512], [6.148, 0.88, 11.95], [10.084, 5.055, 5.504], [0.534, 0.724, 6.338], [9.439, 4.24, 10.02], [1.067, 7.062, 5.957], [3.555, 0.814, 12.472], [5.462, 2.241, 13.975], [8.748, 9.251, 8.088], [8.274, 3.358, 5.095], [9.363, 3.619, 7.534], [5.638, 2.512, 8.101], [5.669, 2.178, 9.705], [5.814, 0.654, 10.381], [2.866, 3.754, 14.332], [3.22, 4.444, 12.927], [4.597, 10.316, 5.536], [0.81, 0.624, 7.968], [6.348, 6.304, 8.842], [2.518, 3.209, 10.322], [4.78, 6.513, 11.548], [2.168, 0.381, 8.858], [7.698, 5.417, 8.837], [7.297, 8.621, 20.232], [2.696, 4.557, 9.38], [2.257, 7.159, 16.315], [1.063, 3.199, 11.049], [7.83, 6.144, 19.83], [2.024, 0.754, 23.472], [2.117, 8.58, 19.345], [8.867, 4.264, 17.742], [3.773, 7.153, 23.904], [3.773, 9.96, 23.845], [7.272, 9.962, 23.852], [7.275, 1.903, 23.903], [3.774, 4.71, 23.85], [5.591, 6.94, 18.43], [3.635, 8.413, 17.188], [6.126, 9.468, 17.791], [9.014, 4.757, 21.896], [1.702, 3.702, 18.201], [9.022, 7.478, 22.089], [9.023, 0.756, 23.475], [5.522, 10.005, 21.891], [7.742, 2.907, 15.285], [7.055, 0.795, 19.552], [5.988, 5.638, 19.846], [0.312, 8.48, 20.23], [2.024, 6.004, 23.477], [8.568, 9.282, 13.036], [5.718, 4.463, 15.377], [9.013, 10.005, 21.891], [9.416, 1.376, 16.889], [7.272, 4.712, 23.858], [5.523, 4.756, 21.896], [5.525, 0.755, 23.476], [3.846, 2.808, 17.022], [5.898, 2.372, 19.094], [3.934, 8.796, 20.227], [3.773, 1.901, 23.902], [0.274, 3.341, 22.377], [0.435, 10.407, 17.201], [2.722, 1.929, 18.616], [2.021, 4.752, 21.894], [9.242, 9.684, 18.255], [3.776, 8.59, 22.374], [2.024, 2.226, 22.085], [5.524, 7.478, 22.091], [2.021, 10.001, 21.89], [1.779, 4.916, 19.776], [9.103, 4.455, 19.758], [0.271, 9.96, 23.842], [0.274, 7.153, 23.902], [4.438, 0.973, 19.254], [1.172, 8.437, 17.495], [0.274, 8.59, 22.373], [1.77, 0.142, 18.851], [7.274, 3.346, 22.38], [7.672, 0.328, 17.435], [7.275, 7.154, 23.905], [3.774, 3.341, 22.376], [0.242, 3.461, 20.306], [5.677, 9.809, 19.82], [0.275, 1.901, 23.902], [9.022, 6.007, 23.48], [5.526, 2.228, 22.091], [7.129, 3.665, 20.216], [9.085, 7.875, 19.354], [5.525, 6.006, 23.481], [9.024, 2.229, 22.089], [0.272, 4.711, 23.848], [8.974, 7.055, 17.455], [1.898, 3.611, 16.14], [3.502, 3.421, 20.076], [2.024, 7.475, 22.087], [10.448, 3.617, 15.496], [7.273, 8.595, 22.377], [8.667, 5.694, 14.883], [9.089, 10.114, 14.472], [0.901, 5.592, 16.619], [2.562, 6.603, 19.162], [0.935, 7.347, 14.734], [7.744, 10.133, 15.575], [5.331, 8.053, 17.119], [0.038, 7.819, 12.215], [4.738, 4.31, 16.778], [4.912, 8.314, 14.077], [10.402, 5.954, 19.556], [6.535, 1.962, 17.35], [1.674, 7.432, 13.07], [1.632, 1.61, 16.735], [5.131, 10.055, 14.108], [9.34, 2.295, 15.37], [5.833, 7.695, 15.468], [9.479, 1.276, 13.966], [3.383, 5.39, 16.533], [3.312, 7.635, 14.467], [0.126, 4.649, 11.184], [7.18, 4.3, 13.204], [9.51, 5.541, 16.562], [3.377, 6.797, 10.705], [5.615, 4.381, 18.31]]}, "structure_after_r2SCAN": {"cell_angstrom": [10.5, 10.5, 29.0], "elements": "O Si O O O O O O O O O O O Si Si Si O O Si Si O O O O Si Si O Si Si O Si O Si O O O O Si O Si Si O O O Si O O O O O Si O O O O O O O Si O Si O Si O O Si Si Si Si O O O Hf O O Hf Hf O O O O O O O O O O O O Hf O O O Hf O Hf O O O O O O Hf O Hf O O Hf Hf Hf O O Hf O O O Hf Hf O O O O Hf O Hf Hf O Hf O Hf O Hf O O Hf Hf O O O Hf O O O Hf O Ge O O O O Ge O Ge Ge O O Ta O O Ge O O O O Ge O Ta O O", "tags": "0110011100010000110011011111000110010011100000101001011000011110001100111112112222211121222111121121222111221121222211221121212211222112221112121111111111111111111111111", "positions_angstrom": [[9.02, 7.674, 5.976], [8.952, 8.053, 11.988], [4.589, 5.477, 12.692], [6.569, 7.898, 8.586], [5.704, 0.952, 7.628], [2.672, 8.89, 12.326], [5.293, 7.887, 12.313], [2.714, 1.881, 9.392], [7.184, 9.766, 6.038], [5.627, 4.313, 5.41], [6.888, 3.154, 7.295], [3.549, 3.514, 11.529], [9.786, 10.264, 5.936], [10.114, 6.482, 6.314], [3.222, 9.884, 6.256], [6.782, 3.162, 5.667], [8.103, 6.737, 12.411], [2.058, 5.593, 12.698], [4.653, 4.762, 6.676], [9.652, 3.538, 5.951], [5.808, 6.089, 10.351], [0.881, 6.077, 10.388], [3.261, 10.345, 7.808], [0.193, 9.728, 15.114], [6.624, 3.39, 14.225], [2.313, 6.128, 9.621], [1.925, 10.142, 10.272], [8.424, 5.352, 13.163], [9.175, 4.836, 8.573], [6.327, 1.685, 5.176], [5.993, 0.391, 6.104], [6.99, 10.285, 9.722], [3.136, 10.129, 11.388], [0.166, 2.249, 5.809], [3.303, 5.57, 6.251], [9.853, 4.776, 12.648], [5.41, 5.811, 7.642], [2.508, 6.942, 6.668], [4.452, 10.167, 10.39], [5.037, 0.913, 13.122], [7.684, 8.922, 9.243], [2.224, 7.022, 8.261], [3.272, 8.268, 6.176], [9.987, 6.098, 7.906], [8.67, 9.215, 6.467], [1.891, 0.118, 5.635], [8.545, 8.287, 10.452], [4.352, 3.371, 7.512], [6.132, 0.844, 11.93], [10.084, 5.055, 5.504], [0.534, 0.724, 6.338], [9.474, 4.216, 9.997], [1.067, 7.062, 5.957], [3.528, 0.846, 12.435], [5.483, 2.274, 13.888], [8.748, 9.251, 8.088], [8.274, 3.358, 5.095], [9.363, 3.619, 7.534], [5.638, 2.512, 8.101], [5.664, 2.163, 9.699], [5.792, 0.632, 10.366], [3.011, 3.719, 14.196], [3.307, 4.475, 12.83], [4.597, 10.316, 5.536], [0.81, 0.624, 7.968], [6.348, 6.304, 8.842], [2.554, 3.22, 10.27], [4.794, 6.558, 11.494], [2.168, 0.381, 8.858], [7.698, 5.417, 8.837], [7.583, 8.594, 19.937], [2.668, 4.562, 9.316], [2.46, 7.101, 16.361], [1.133, 3.204, 11.059], [8.134, 6.15, 19.51], [2.343, 0.704, 23.16], [2.385, 8.733, 19.11], [9.107, 4.37, 17.436], [4.092, 7.103, 23.591], [4.092, 9.91, 23.532], [7.59, 9.912, 23.54], [7.593, 1.853, 23.59], [4.092, 4.66, 23.537], [5.846, 7.034, 18.221], [3.861, 8.51, 17.023], [6.422, 9.509, 17.483], [9.332, 4.707, 21.584], [2.133, 3.735, 18.084], [9.341, 7.428, 21.776], [9.341, 0.706, 23.162], [5.84, 9.955, 21.578], [7.903, 2.782, 14.961], [7.244, 0.805, 19.348], [6.288, 5.724, 19.602], [0.591, 8.488, 19.949], [2.342, 5.955, 23.164], [8.614, 9.346, 12.871], [5.973, 4.469, 15.243], [9.331, 9.956, 21.578], [9.628, 1.468, 16.608], [7.59, 4.663, 23.545], [5.841, 4.707, 21.583], [5.843, 0.705, 23.163], [4.078, 2.76, 16.779], [6.036, 2.401, 19.02], [4.222, 8.709, 19.964], [4.092, 1.851, 23.59], [0.593, 3.291, 22.064], [0.607, 10.449, 16.945], [2.999, 1.89, 18.392], [2.34, 4.702, 21.581], [9.439, 9.79, 18.014], [4.094, 8.54, 22.061], [2.343, 2.176, 21.772], [5.842, 7.428, 21.778], [2.339, 9.951, 21.577], [1.927, 5.07, 19.5], [9.346, 4.436, 19.449], [0.59, 9.91, 23.529], [0.593, 7.103, 23.59], [4.666, 0.831, 18.915], [1.363, 8.537, 17.292], [0.593, 8.54, 22.06], [1.937, 0.186, 18.633], [7.592, 3.296, 22.067], [7.863, 0.499, 17.193], [7.594, 7.104, 23.592], [4.093, 3.292, 22.064], [0.516, 3.477, 19.988], [5.945, 9.768, 19.503], [0.594, 1.851, 23.589], [9.341, 5.957, 23.167], [5.844, 2.178, 21.778], [7.455, 3.647, 19.943], [9.351, 7.953, 19.057], [5.843, 5.956, 23.168], [9.342, 2.18, 21.776], [0.591, 4.661, 23.535], [9.258, 7.139, 17.183], [2.098, 3.631, 15.998], [4.059, 3.188, 19.85], [2.342, 7.425, 21.774], [10.655, 3.708, 15.233], [7.592, 8.545, 22.064], [8.663, 5.677, 14.734], [9.247, 10.199, 14.248], [1.145, 5.495, 16.623], [2.704, 6.696, 18.662], [0.954, 7.13, 14.81], [7.897, 10.303, 15.329], [5.547, 8.113, 16.884], [0.042, 7.766, 12.258], [4.974, 4.263, 16.613], [4.903, 8.358, 13.967], [10.649, 5.98, 19.34], [6.711, 2.107, 17.231], [1.671, 7.406, 13.14], [1.807, 1.659, 16.556], [5.065, 10.094, 14.092], [9.566, 2.374, 15.067], [5.952, 7.698, 15.231], [9.792, 1.31, 13.706], [3.641, 5.368, 16.337], [3.329, 7.651, 14.433], [0.172, 4.636, 11.142], [7.217, 4.279, 12.983], [9.772, 5.631, 16.263], [3.401, 6.801, 10.645], [5.794, 4.438, 18.161]]}, "run_times": ["melt and quench of 2 cells with the learned potential PET-MAD, 64 runs (169 atoms): 2,138 to 6,758 s each on 4 vCPUs (AMD EPYC, Intel Xeon).", "r²SCAN relaxation, 127 runs (169 atoms): 109 to 902 s each on 16 vCPUs (AMD EPYC, Intel Xeon).", "HSE06 single point, 4 runs (169 atoms): 449 to 876 s each on 16 vCPUs (AMD EPYC, Intel Xeon)."]}